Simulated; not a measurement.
{"formula": "La6Au2CO", "space_group": "P2_1/c", "property": "Mössbauer parameters", "of": {"nucleus": "197Au"}, "method": {"name": "r²SCAN", "program": "dft", "known_error": "Those of linear gold(I) were 11 to 38% too small, and those of square-planar gold(III) up to 1.9 mm/s off, most of all where the measured one is near zero."}, "notes": ["Spin–orbit coupling is left out, which can move the gradients at and beside Au. In our tests it moved some heavy elements' by next to nothing, and Bi's in Bi₂Se₃ by over half.", "The line was fitted to shifts from −1.47 to +2.45 mm/s, so one outside that range may be further off."], "values": {"sites": {"Au": {"isomer_shift_mm_per_s": null, "quadrupole_splitting_mm_per_s": 1.03, "Vzz_1e21_V_per_m2": 9.65, "asymmetry": 0.22, "Vzz_axis": "at 55° to its shortest bond (to La)"}}}, "structure": {"cell": {"a": 6.993, "b": 7.337, "c": 12.321, "beta": 124.17}, "sites": [["La", "4e", 0.1451, 0.0259, 0.2472], ["La", "4e", 0.249, 0.7081, 0.0491], ["La", "4e", 0.3472, 0.2061, 0.051], ["Au", "4e", 0.2851, 0.0654, 0.7525], ["C", "2a", 0, 0, 0], ["O", "2d", 0.5, 0, 0.5]], "relaxed_in": "r²SCAN", "starting_structure": "a calculated one from the Alexandria database"}, "ground_state": {"method": "r²SCAN", "program": "dft", "energy_above_hull_meV_per_atom": 0, "magnetic_order": "none"}, "notes_on_the_results": {"notes": ["The parameters are for atoms at rest. Velocities are for the γ ray of 77.3 keV. The splitting has the sign of eQVzz, for the ground level's tabulated quadrupole moment Q of +547 mb (Stone, IAEA, INDC(NDS)-0833, 2021).", "At Au the isomer shift comes out as +6.81 mm/s.", "By Löwdin's projections in the DFT code, Au's d orbitals hold 9.51 electrons, and dxy + dx²−y² − (dxz + dyz)/2 − dz² is 0.00, with z along the axis of Vzz. These counts move charge from anions to cations, so they compare only between sites with like neighbours, and to about 0.03 electron. A positive imbalance makes Vzz more positive, but uneven p orbitals, which aren't counted, often outweigh it.", "The isomer shift is against a source in Pt, from the density at the nucleus by a straight line that is fitted to the measured shifts of 12 sites. It misses those by nearly a fifth of their range, so the shift isn't given as a value."]}, "run_times": {"this_property": ["r²SCAN single point with electric field gradients (20 atoms, 378 k-points): 67 s on 16 vCPUs (Intel Xeon).", "r²SCAN single point with electric field gradients on a coarser k-mesh as a check (20 atoms, 200 k-points): 5.3 min on 4 vCPUs (Intel Xeon).", "r²SCAN single point (20 atoms, 200 k-points): 28 s on 16 vCPUs (AMD EPYC).", "Together these used 47 vCPU-minutes."]}}